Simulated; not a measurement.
{"formula": "LaCoAs2", "space_group": "Cmmm", "property": "band gap", "method": {"name": "HSE06, without phonons or spin–orbit coupling", "program": "dft", "known_error": "In our tests HSE06 closed several narrow gaps, of up to 0.3 eV, and an optical one of 0.75 eV. A zero can also be false where the real crystal has a lower symmetry."}, "notes": ["The run keeps the crystal's symmetry, so it could miss a gap that needs orbitals or charges to order.", "The remaining notes are on the crystal's structure and ground state.", "r²SCAN puts the magnetic metals Cr, Fe and Co too low in energy beside many of their compounds, so one that has been made can seem unstable, most of all where that element is among its competing phases.", "r²SCAN can give a metal moments that are too large, or that the real one lacks, and can choose the wrong order."], "caution": "The crystal's structure or ground state is in some doubt; see the notes after the results.", "structure": {"cell": {"a": 5.794, "b": 19.666, "c": 5.787}, "sites": [["La", "4i", 0, 0.1192, 0], ["La", "4j", 0, 0.3776, 0.5], ["Co", "8m", 0.25, 0.25, 0.2509], ["As", "4i", 0, 0.3114, 0], ["As", "4j", 0, 0.1915, 0.5], ["As", "8o", 0.2277, 0, 0.2757]], "relaxed_in": "r²SCAN", "starting_structure": "a calculated one from the Alexandria database"}, "values": {"band_gap_eV": 0.0}, "ground_state": {"method": "r²SCAN", "program": "dft", "energy_above_hull_meV_per_atom": 105, "band_gap_eV": 0.0, "magnetic_order": "antiferromagnetic"}, "notes_on_the_results": {"notes": ["The remaining notes are on the crystal's structure and ground state.", "The crystal's relaxation began in space group I4/mmm with 8 atoms in the primitive cell, and didn't keep that symmetry.", "Against the structure on which the magnetic orders were first compared, the lowest one's relaxation strains the crystal by up to 1.0% and shifts atoms by up to 0.19 Å."]}, "run_times": {"this_property": ["HSE06 single point with band energies (32 atoms, 12 k-points, bands at 15 k-points, spin-polarised): 4.0 min on 32 vCPUs (Intel Xeon).", "HSE06 single point (32 atoms, 12 k-points, spin-polarised): 88 s on 32 vCPUs (Intel Xeon).", "Together these used 2.9 vCPU-hours."]}}